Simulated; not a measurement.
{"formula": "Sr3PBr3", "space_group": "I4_132", "property": "band gap under pressure", "method": {"name": "r²SCAN+rVV10, from cells of slightly less and more volume with the shape and atoms relaxed, at 0 K", "program": "dft", "known_error": "In our tests of r²SCAN on nine mostly stiff crystals without moments, the gap's dE/d ln V was on average 1.0 eV from the measured one and its dE/dP 7 meV per GPa, though a soft crystal's error per GPa can be many times that."}, "notes": ["The remaining notes are on the crystal's structure and ground state.", "The gap in r²SCAN+rVV10 is typically 20 to 30% too narrow, by our tests."], "caution": "The crystal's structure or ground state is in some doubt; see the notes after the results.", "structure": {"cell": {"a": 12.379}, "sites": [["Sr", "24g", 0.125, 0.1173, 0.3673], ["P", "8a", 0.125, 0.125, 0.125], ["Br", "24h", 0.125, 0.376, 0.874]], "relaxed_in": "r²SCAN+rVV10", "starting_structure": "a guess, made by putting other elements into another crystal's structure, and relaxing or resizing it with learned potentials"}, "values": {"gap_slope_with_pressure_meV_per_GPa": -117, "gap_slope_with_log_volume_eV": 2.69, "least_direct_gap_slope_with_log_volume_eV": 2.26, "hydrostatic_bulk_modulus_GPa": 23.0}, "ground_state": {"method": "r²SCAN+rVV10", "program": "dft", "energy_above_hull_meV_per_atom": 0, "band_gap_eV": 2.22, "magnetic_order": "none"}, "notes_on_the_results": {"notes": ["With 2% less and more volume (steps of 0.02 in ln V), and the shape and atoms relaxed, the pressure changes by +0.49 and −0.43 GPa, which is a bulk modulus of 23.0 GPa.", "The r²SCAN+rVV10 gap changes by −54 meV when squeezed and by +54 meV when stretched, so dE/d ln V is 2.69 eV and dE/dP is −117.2 meV per GPa.", "The least direct gap changes by −45 meV when squeezed and by +45 meV when stretched, so its dE/d ln V is 2.26 eV and its dE/dP is −98.5 meV per GPa.", "The remaining notes are on the crystal's structure and ground state.", "Learned potentials relaxed some other structures of this formula and put them higher, and DFT didn't calculate them, so one may still be lower."]}, "run_times": {"this_property": ["r²SCAN+rVV10 relaxation in a fixed cell, 3 runs (28 atoms, 4×4×4 k-mesh, 4 steps): 23 to 60 s each on 16 vCPUs, summing to 2.3 min.", "r²SCAN+rVV10 single point with band energies, 3 runs (28 atoms, 3×3×3 k-mesh, bands at 16 k-points): 16 to 29 s each on 16 vCPUs, summing to 72 s.", "Together these used 56 vCPU-minutes."]}}